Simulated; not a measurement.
{"series": "O crossing amorphous Ta–N", "what_changes": "the share of N", "about": "These values are gathered from the members' own records, and the series may have further members that aren't given here. A pair of members is compared in the methods that have both. The methods disagree on it if two put it in opposite orders, each by more than any stated margin, and it's otherwise too close to tell if one is within that margin. Signs are counted likewise. A percentage is null where the mean size is within the margin. Agreement between methods doesn't show that they're right.", "quantities": [{"quantity": "the solution energy at a cell's lowest site, from the element's gas (or diamond, or α-boron), in eV", "methods_and_checks": ["Plane-wave PAW DFT in VASP 6.6.1, as means over periodic cells of 100 to 120 atoms that learned potentials quenched. The learned potential PET-MAD-S 1.6 mapped the guest's sites and hops. r²SCAN chose among them, and relaxed the lowest site and the highest saddle. PBEsol and RPBE are single points on those structures, scaled to their own volumes of the host, and may themselves prefer others. No value includes vibrations, and the search can miss a lower site or chain. Between the cells of one glass, the activation energy of diffusion has a standard deviation of about 15%. The solution energy's is 0.06 eV for H in alloys and 0.2 eV in nitrides and carbides (of a typical 0.4 eV), 0.2 to 0.3 eV for N, O and F (about 10%), 0.3 to 0.4 eV for B, C and Cl (35 to 50%), and 0.2, 0.45 and 0.7 eV for He, S and Ar (about 20%). Br's is 0.7 eV, as large as its typical value. A smaller difference between two hosts may be chance. This sort of case hasn't been checked against measurements. For H in metallic glasses, the same calculation mostly gave barriers that were too high, by 30 to 80%, and too low a D."], "members": [{"member": "amorphous Ta₄N", "note": "Its record lists doubts.", "r²SCAN": -4.36, "PBEsol": -4.17, "RPBE": -3.6}, {"member": "amorphous Ta₂N", "note": "Its record lists doubts.", "r²SCAN": -4.24, "PBEsol": -4.03, "RPBE": -3.51}, {"member": "amorphous Ta₄N₅", "note": "Its record lists doubts.", "r²SCAN": -4.55, "PBEsol": -4.37, "RPBE": -3.85}], "agreement": {"margin": 0.05, "all methods": {"on_each_member's_sign": {"agree": 3, "disagree": 0}, "on_each_pair's_order": {"agree": 3, "disagree": 0}}, "PBEsol against r²SCAN": {"on_each_member's_sign": {"agree": 3, "disagree": 0}, "on_each_pair's_order": {"agree": 3, "disagree": 0}, "mean_difference": 0.193, "mean_absolute_difference_as_percent_of_the_mean_size": 4.4, "mean_absolute_difference_in_changes_between_members_as_percent_of_their_mean_size": 9.7}, "RPBE against r²SCAN": {"on_each_member's_sign": {"agree": 3, "disagree": 0}, "on_each_pair's_order": {"agree": 3, "disagree": 0}, "mean_difference": 0.73, "mean_absolute_difference_as_percent_of_the_mean_size": 16.7, "mean_absolute_difference_in_changes_between_members_as_percent_of_their_mean_size": 19.4}}}, {"quantity": "the activation energy of permeation: the highest saddle on the lowest endless chain, from the element's gas (or diamond, or α-boron), in eV", "methods_and_checks": ["Plane-wave PAW DFT in VASP 6.6.1, as means over periodic cells of 100 to 120 atoms that learned potentials quenched. The learned potential PET-MAD-S 1.6 mapped the guest's sites and hops. r²SCAN chose among them, and relaxed the lowest site and the highest saddle. PBEsol and RPBE are single points on those structures, scaled to their own volumes of the host, and may themselves prefer others. No value includes vibrations, and the search can miss a lower site or chain. Between the cells of one glass, the activation energy of diffusion has a standard deviation of about 15%. The solution energy's is 0.06 eV for H in alloys and 0.2 eV in nitrides and carbides (of a typical 0.4 eV), 0.2 to 0.3 eV for N, O and F (about 10%), 0.3 to 0.4 eV for B, C and Cl (35 to 50%), and 0.2, 0.45 and 0.7 eV for He, S and Ar (about 20%). Br's is 0.7 eV, as large as its typical value. A smaller difference between two hosts may be chance. This sort of case hasn't been checked against measurements. For H in metallic glasses, the same calculation mostly gave barriers that were too high, by 30 to 80%, and too low a D."], "members": [{"member": "amorphous Ta₄N", "note": "Its record lists doubts.", "r²SCAN": -2.31, "PBEsol": -2.25, "RPBE": -1.74}, {"member": "amorphous Ta₂N", "note": "Its record lists doubts.", "r²SCAN": -2.13, "PBEsol": -2.09, "RPBE": -1.63}, {"member": "amorphous Ta₄N₅", "note": "Its record lists doubts.", "r²SCAN": -1.06, "PBEsol": -0.87, "RPBE": -0.62}], "agreement": {"margin": 0.05, "all methods": {"on_each_member's_sign": {"agree": 3, "disagree": 0}, "on_each_pair's_order": {"agree": 3, "disagree": 0}}, "PBEsol against r²SCAN": {"on_each_member's_sign": {"agree": 3, "disagree": 0}, "on_each_pair's_order": {"agree": 3, "disagree": 0}, "mean_difference": 0.0967, "mean_absolute_difference_as_percent_of_the_mean_size": 5.3, "mean_absolute_difference_in_changes_between_members_as_percent_of_their_mean_size": 12.0}, "RPBE against r²SCAN": {"on_each_member's_sign": {"agree": 3, "disagree": 0}, "on_each_pair's_order": {"agree": 3, "disagree": 0}, "mean_difference": 0.503, "mean_absolute_difference_as_percent_of_the_mean_size": 27.5, "mean_absolute_difference_in_changes_between_members_as_percent_of_their_mean_size": 10.4}}}, {"quantity": "the activation energy of diffusion: the highest saddle on the lowest endless chain, over the lowest site, in eV", "methods_and_checks": ["Plane-wave PAW DFT in VASP 6.6.1, as means over periodic cells of 100 to 120 atoms that learned potentials quenched. The learned potential PET-MAD-S 1.6 mapped the guest's sites and hops. r²SCAN chose among them, and relaxed the lowest site and the highest saddle. PBEsol and RPBE are single points on those structures, scaled to their own volumes of the host, and may themselves prefer others. No value includes vibrations, and the search can miss a lower site or chain. Between the cells of one glass, the activation energy of diffusion has a standard deviation of about 15%. The solution energy's is 0.06 eV for H in alloys and 0.2 eV in nitrides and carbides (of a typical 0.4 eV), 0.2 to 0.3 eV for N, O and F (about 10%), 0.3 to 0.4 eV for B, C and Cl (35 to 50%), and 0.2, 0.45 and 0.7 eV for He, S and Ar (about 20%). Br's is 0.7 eV, as large as its typical value. A smaller difference between two hosts may be chance. This sort of case hasn't been checked against measurements. For H in metallic glasses, the same calculation mostly gave barriers that were too high, by 30 to 80%, and too low a D."], "members": [{"member": "amorphous Ta₄N", "note": "Its record lists doubts.", "r²SCAN": 2.05, "PBEsol": 1.93, "RPBE": 1.86}, {"member": "amorphous Ta₂N", "note": "Its record lists doubts.", "r²SCAN": 2.1, "PBEsol": 1.94, "RPBE": 1.88}, {"member": "amorphous Ta₄N₅", "note": "Its record lists doubts.", "r²SCAN": 3.49, "PBEsol": 3.5, "RPBE": 3.23}], "agreement": {"margin": 0.05, "all methods": {"on_each_member's_sign": {"agree": 3, "disagree": 0}, "on_each_pair's_order": {"agree": 2, "disagree": 0, "too_close_to_tell": 1}}, "PBEsol against r²SCAN": {"on_each_member's_sign": {"agree": 3, "disagree": 0}, "on_each_pair's_order": {"agree": 2, "disagree": 0, "too_close_to_tell": 1}, "mean_difference": -0.09, "mean_absolute_difference_as_percent_of_the_mean_size": 3.8, "mean_absolute_difference_in_changes_between_members_as_percent_of_their_mean_size": 11.8}, "RPBE against r²SCAN": {"on_each_member's_sign": {"agree": 3, "disagree": 0}, "on_each_pair's_order": {"agree": 2, "disagree": 0, "too_close_to_tell": 1}, "mean_difference": -0.223, "mean_absolute_difference_as_percent_of_the_mean_size": 8.8, "mean_absolute_difference_in_changes_between_members_as_percent_of_their_mean_size": 4.9}}}]}